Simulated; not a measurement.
{"formula": "La2Cu3Zn5", "space_group": "Ibam", "property": "orbital make-up of the electronic states", "method": {"name": "r²SCAN, with Löwdin's projections of the states", "program": "our DFT code", "known_error": "In our tests on 61 crystals, our DFT code and VASP agreed within 0.05 eV on a centre and 1 point on a share nine times in ten, but another choice of orbitals often changes a share by 10 to 60% of itself, and typically moves a centre by 0.1 eV, or by 0.3 for an early metal's d and 0.7 for a metal's p."}, "notes": ["Our DFT code projects the states on free atoms' orbitals, made orthogonal by Löwdin's method, and our own script averages over energy, so counts and shares are approximate.", "A shell's centre is the mean energy of the middle 80% of its filled states, over all its element's atoms, and its marks are the means around their 10% and 90% points. Its count includes its share of the bonds, so a formally empty shell has one too.", "In our tests against measurement (in arXiv:1505.05245 and arXiv:2007.11150), r²SCAN put the d states of Zn and Cd 1.6 to 3.2 eV too high.", "Energies are from the Fermi level, and states are counted down to −12 eV, or −17 for La 5d and Zn 3d. A shell may have gaps between its marks, so its centre is a mean and needn't be a level. Weight in a distant band can pull a mark far out, and the centre too.", "Densities of states are of both spins, and are converged to about 5%, except beside narrow peaks and in dips. Those at the Fermi level are averaged over about 0.1 eV, so beside a steep edge they take in its tail.", "The d shell of La is wide enough to take in part of the neighbours' states, so its weight in the filled states and at the Fermi level can be too high.", "The f shell of La is empty in the free atom, so its count is mixed in from other states, and its weight in the filled states and at the Fermi level depends much on the projection."], "caution": "Some of these results are doubtful; see the notes after them.", "structure": {"cell": {"a": 10.354, "b": 12.674, "c": 5.549}, "sites": [["La", "8j", 0.2163, 0.3612, 0], ["Cu", "4a", 0, 0, 0.25], ["Cu", "8j", 0.0981, 0.6454, 0], ["Zn", "4b", 0.5, 0, 0.25], ["Zn", "8g", 0, 0.2049, 0.25], ["Zn", "8j", 0.1636, 0.0925, 0]], "relaxed_in": "r²SCAN", "starting_structure": "a calculated one from the Alexandria database"}, "values": {"filled_shells": {"La 5d": {"electrons_per_atom": 2.9, "centre_eV": -2.1, "lower_mark_eV": -5.8, "upper_mark_eV": -0.3}, "La 4f": {"electrons_per_atom": 0.2, "centre_eV": -1.56, "lower_mark_eV": -4.9, "upper_mark_eV": -0.2}, "Cu 3d": {"electrons_per_atom": 9.8, "centre_eV": -3.14, "lower_mark_eV": -3.8, "upper_mark_eV": -2.5}, "Zn 3d": {"electrons_per_atom": 10.0, "centre_eV": -7.37, "lower_mark_eV": -7.7, "upper_mark_eV": -7.0}}, "states_at_the_fermi_level_per_eV_per_atom": 0.51, "mean_states_per_eV_per_atom_in_ranges_from_the_fermi_level": {"−1.5 to 0 eV": 0.47, "−0.3 to 0 eV": 0.52, "0 to 0.3 eV": 0.49, "0 to 1.5 eV": 0.47}, "shares_at_the_fermi_level_percent": {"La 5d": 43, "La 4f": 5, "Cu 3d": 5, "Zn 3d": 1, "the rest": 46}, "states_at_the_fermi_level_per_eV_per_atom_of_its_element": {"La 5d": 1.1, "La 4f": 0.12, "Cu 3d": 0.08, "Zn 3d": 0.01}}, "ground_state": {"method": "r²SCAN", "program": "our DFT code", "energy_above_hull_meV_per_atom": 46, "magnetic_order": "none"}, "notes_on_the_results": {"notes": ["Within 1.5 eV of the Fermi level the density of states, per eV and atom and averaged over about 0.1 eV, is highest (0.63) at −0.35 eV. Within 1.5 eV of the Fermi level it is lowest (0.34) at −1.30 eV.", "The rest of the states lies in shells that aren't named, such as most elements' outer s, or in no orbital, as between the atoms. At the Fermi level it is so large that the named shells are a poor description. Most metals' empty p shells aren't projected on, so their neighbours' counts and shares take in part of that weight."]}, "run_times": {"this_property": ["Our DFT code, r²SCAN single point with density of states (20 atoms, 7×7×7 k-mesh, 14×14×14 k-mesh for the density of states): 4.4 min on 16 vCPUs (Intel Xeon)."]}}